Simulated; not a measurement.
{"formula": "CuCoF7", "space_group": "Imma", "property": "effective masses", "method": {"name": "r²SCAN+U without spin–orbit coupling or phonons, as the bare bands' conductivity masses, averaged over each edge's carriers at 300 K", "program": "The DFT code and BoltzTraP2 26.3.1"}, "notes": ["A carrier's mass is the harmonic mean over directions.", "The distance to the next band is the least at one k-point, among the states within 0.1 eV of the edge.", "The masses are averaged over magnetic domains.", "The moments are held in their order, which a real crystal may have lost at 300 K. Another order, even of nearly the same energy, can halve or double a heavy mass.", "These masses can depend strongly on the U, and with the same U two codes differed by a quarter in one of our tests. Real carriers in such a crystal may hop as small polarons, which are left out.", "Coordinates of k are in the reciprocal axes of the conventional cell.", "The remaining notes are on the crystal's structure and ground state.", "r²SCAN+U can choose the wrong magnetic order, or give one to a crystal that really has none."], "caution": "Some of these results are doubtful; see the notes after them.", "structure": {"cell": {"a": 7.092, "b": 10.502, "c": 6.212}, "sites": [["Cu", "4c", 0.25, 0.25, 0.25], ["Co", "4a", 0, 0, 0], ["F", "4e", 0, 0.25, 0.3501], ["F", "8h", 0, 0.0356, 0.7363], ["F", "16j", 0.1943, 0.1245, 0.0434]], "relaxed_in": "r²SCAN+U (U = 2.3 eV on Co)", "starting_structure": "a guess, made by putting other elements into another crystal's structure, and relaxing or resizing it with learned potentials"}, "values": {"electron_mass_mₑ": 2.6, "electron_masses_by_direction_mₑ": {"along b": 2.0, "along a": 2.8, "along c": 3.1}, "electron_density_of_states_mass_mₑ": 2.9, "effective_density_of_conduction_states_at_300_K_per_cm3": 1.2e+20, "conduction_bottom_at": "zone-boundary point k = (0.5, 0.5, 0)", "distance_to_the_next_conduction_band_of_its_spin_eV": 0.39, "hole_mass_mₑ": 6.0, "hole_masses_by_direction_mₑ": {"along b": 3.5, "along a": 8.4, "along c": 9.9}, "hole_density_of_states_mass_mₑ": 9.0, "effective_density_of_valence_states_at_300_K_per_cm3": 6.7e+20, "valence_top_at": "zone-boundary point k = (0.5, 0, 0.5)", "distance_to_the_next_valence_band_of_its_spin_eV": 0.16}, "ground_state": {"method": "r²SCAN+U", "program": "dft", "energy_above_hull_meV_per_atom": 21, "magnetic_order": "antiferromagnetic"}, "notes_on_the_results": {"notes": ["HSE06 puts a band edge in another valley, so the masses may differ from these.", "The gap of these bands, 0.98 eV, is well under HSE06's, 2.41, but HSE06 can overstate the gaps of such compounds, so either may be the nearer.", "The remaining notes are on the crystal's structure and ground state.", "In its magnetic order, a distortion strains the crystal by up to 0.7% and shifts atoms by up to 0.02 Å, which is averaged out in the structure that is given.", "The crystal has moments on Cu, which has no U, and in our tests on such compounds the gap in r²SCAN+U was typically a third of HSE06's."], "on_the_method": {"known_error": "We have no test on magnets or on bands as narrow as its holes', whose masses depend strongly on the functional and the U, and whose real carriers often hop as small polarons."}}, "run_times": {"this_property": ["r²SCAN+U single point with band energies, 5 runs (18 atoms, 192 k-points, spin-polarised): from 68 s (bands at 122 k-points) to 1.9 min (bands at 320 k-points) on 16 vCPUs (AMD EPYC), summing to 7.6 min.", "BoltzTraP2, band interpolation and Boltzmann transport (18 atoms, 12 bands, 639 irreducible k-points): 12 s on 4 vCPUs (AMD EPYC).", "Together these used 2.0 vCPU-hours."]}}